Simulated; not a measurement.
{"formula": "In2SnO5", "space_group": "Cmcm", "property": "point defect", "of": {"defect": "interstitial Sn"}, "method": {"name": "HSE06 supercell at one k-point, with the atoms held where r²SCAN left them after a search in PBEsol, and corrected for its size", "program": "VASP 6.6.1, with our DFT code for the band gap and the permittivities, and pydefect 0.10.1 for the correction"}, "notes": ["Charges from +4 to 0 were calculated, in a supercell of 80 atoms whose images lie 10.5 Å apart. There, at one mean-value k-point, away from Γ, VASP relaxed 18 defect structures with PBEsol, and then, with r²SCAN, the best at each charge that the defect held. A relaxation stops, often at its first step in the second functional, once it is predicted to gain under 4 meV more in the first or 8 meV in the second, and that gain is counted. One that runs out of steps may have up to 50 meV left. The size correction (after Kumagai and Oba) uses a static permittivity of 8.4 to 12.8 by axis.", "Only its likeliest places were calculated, so a lower one may have been missed. Only the nearest neighbours are listed, so longer bonds may be left out.", "The remaining notes are on the crystal's structure and ground state.", "The gap of an oxide of Zn, Cd, In or tetravalent Sn in r²SCAN is often half the real one."], "caution": "Some of these results are doubtful; see the notes after them.", "values": {"host_band_gap_eV": 2.92, "stable_charges": null, "transition_levels": [{"charges": "+4/+2", "above_valence_band_eV": null, "below_conduction_band_eV": null}, {"charges": "+2/+1", "above_valence_band_eV": null, "below_conduction_band_eV": null}, {"charges": "+1/0", "above_valence_band_eV": null, "below_conduction_band_eV": null}]}, "structure": {"cell": {"a": 4.019, "b": 10.726, "c": 10.5}, "sites": [["Sn", "4c", 0, 0.182, 0.25], ["In", "8f", 0, 0.1379, 0.5668], ["O", "4c", 0, 0.7451, 0.25], ["O", "8f", 0, 0.0503, 0.1158], ["O", "8f", 0, 0.2995, 0.0866]], "relaxed_in": "r²SCAN", "starting_structure": "a guess, made by putting other elements into a known structure and scaling its cell"}, "ground_state": {"method": "r²SCAN", "program": "our DFT code", "energy_above_hull_meV_per_atom": 58, "magnetic_order": "none"}, "notes_on_the_results": {"notes": ["VASP then ran HSE06 on five of the defect's structures and on the perfect cell, with the atoms held. Those are the states that were stable in r²SCAN or might become so, and the hybrid hasn't tested any other charge. The valence-band top is the perfect cell's highest level, moved by r²SCAN's step from its k-point to the true top, and the gap of 2.9 eV is HSE06's by our DFT code. These values leave out spin–orbit coupling, which hardly changes the ground state's gap.", "As the Fermi level rises through the gap, the defect's charge seems to go from +4 to +2, then +1, then 0. (+4/+2) isn't settled: at a charge of +3, the study in r²SCAN, with self-interaction taken out, traps its electron, and the hybrid binds it less than that study does, and by under 0.6 eV if at all, on a structure from that study. Whatever that state's energy, the charges +4 and +2 cross 2.04 eV above the valence-band top and 0.88 eV below the conduction-band bottom. The charge of +2 may not be stable at all, since the state at a charge of +3 may lie lower. (+2/+1) is shallow: no deeper state of its electron was found, and a hydrogen-like model with a calculated band mass of 0.24 free-electron masses binds it by roughly 0.12 eV. (+1/0) is shallow: no deeper state of its electron was found, and a hydrogen-like model with a calculated band mass of 0.24 free-electron masses binds it by roughly 0.031 eV. No negative state was found to be stable in the gap.", "Counting from the valence-band top, the study from r²SCAN's energies, in the same gap, has (+4/+3) at 1.88 eV; (+3/+2) unsettled at 2.11 eV; (+2/+1) shallow, about 0.12 eV from the conduction-band bottom by a hydrogen-like model; (+1/0) shallow, about 0.031 eV from the conduction-band bottom by a hydrogen-like model. That study's energy at a charge of +3 isn't plain r²SCAN's, whose self-interaction tends to spread a carrier. The trapped electron's energy is taken from its orbital, as calculated in the same structure without that carrier. Not all of that study's levels are settled.", "At a charge of +2, it has 7 O at 2.31 to 2.79 Å. At a charge of +4, it has 6 O at 2.13 Å.", "In HSE06 some of the charge is in a band at a charge of +1, so that state is left out.", "With self-interaction taken out, the study in r²SCAN traps an electron 1.04 eV from the conduction-band bottom, at a charge of +3. Methods can differ by half an eV or more on such a carrier, even on one structure.", "No run was made at a negative charge, since the search stops where PBEsol shows no level of the defect's own for more electrons, so such a state isn't ruled out.", "These further numbers aren't settled. A state at a charge of +3 isn't counted, since a carrier is bound less than in r²SCAN with its self-interaction taken out. A state at a charge of +1 isn't counted, since some of the charge is in a band. If they are counted, then by HSE06's own states, at +4, +3, +2 and +1, the metastable (+4/+3) lies 0.58 eV below the conduction-band bottom, and (+2/+1) lies 0.46 eV inside the conduction band. The energy of so spread an electron depends on the cell. At its one k-point, the perfect crystal's lowest empty level lies 0.85 eV above the conduction-band bottom, and the electron gains up to 0.12 eV by exchange with itself. At a charge of +3 another structure lies 0.09 eV lower, but there a carrier has a wide orbital, which in so small a cell gains too much by exchange with itself.", "HSE06 often makes so wide a gap too narrow, by a few tenths of an eV or, in the widest, by over 2 eV, so levels may lie further from one edge or both than is given, and one just inside the true gap may be missed."], "on_the_method": {"known_error": "This sort of defect wasn't checked systematically, but donors' levels deeper than 0.1 eV were 0.3 eV from measured ones on average, and anion vacancies' 0.5 eV."}}, "run_times": {"this_property": ["Our DFT code, r²SCAN single point (16 atoms, 48 k-points): 8 s on 4 vCPUs (AMD EPYC).", "Our DFT code, HSE06 single point with band energies (16 atoms, 81 k-points, bands at 3 k-points): 2.0 min on 16 vCPUs (AMD EPYC).", "Our DFT code, r²SCAN single point with band energies (16 atoms, 96 k-points, bands at 4 k-points): 9 s on 4 vCPUs (AMD EPYC).", "Our DFT code, r²SCAN DFPT Γ-point phonons, permittivity and Born charges with their ground state (16 atoms, 80 k-points, further k-points of its own for the field's response): 72 s on 16 vCPUs (AMD EPYC).", "pydefect, finite-size charge corrections, 24 runs: 2 to 4 s each on 4 vCPUs (AMD EPYC), summing to 56 s.", "Its runs, timed or not, include those on the perfect crystal, and the semilocal search for the defect's structures."]}}